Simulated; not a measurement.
{"formula": "NdPO4", "space_group": "P6_222", "property": "dielectric response", "method": {"name": "r²SCAN perturbation theory, at 0 K", "program": "our DFT code", "known_error": "In our tests against measurements, in r²SCAN, electronic permittivities of main-group and closed-shell compounds were typically 4% too high (65 crystals), and static ones under 20 were 4% off (85, mostly measured at room temperature); in oxides with 4f in the core, three electronic ones were within 7% and four static ones under 30 were 1 to 22% off."}, "notes": ["The indices and the reflectance, at normal incidence, hold well below the gap and above the vibrations, and the polarisability is by Clausius and Mossotti's relation. A single permittivity is a mean over directions, and the single index and the reflectance follow from the mean electronic permittivity. The principal indices are listed lowest first, and the birefringence is their spread.", "Tensors have x along a and y in the plane of a and b, and a Born tensor is that of the atom at its site's listed position, with a row for each direction of the field.", "The listed frequencies are harmonic, at Γ and transverse, with each degenerate set given once. Stability away from Γ wasn't calculated.", "The static permittivity is for a cell that keeps its shape, so it leaves out any part from a piezoelectric strain.", "The remaining notes are on the crystal's structure and ground state.", "A real form can lie above another if it is made at high pressure or temperature. DFT can also misrank two forms, as r²SCAN puts rutile above anatase, and hcp Co above bcc.", "Nd is calculated as trivalent, with its 4f electrons held in the core, so their moment and levels are left out. Its PAW file is pslibrary's, regenerated with an added f projector that was set by agreement with VASP.", "The gap in r²SCAN is usually too narrow, but the 4f levels that are left out, above all Pr's and Tb's, can really lie inside a wide gap, and make the real one narrower still."], "values": {"static_permittivity": 7.72, "electronic_permittivity": 2.77, "ionic_permittivity": 4.95, "refractive_index": 1.66, "principal_refractive_indices": [1.631, 1.631, 1.731], "birefringence": 0.101, "reflectance_below_the_gap": 0.062, "electronic_polarisability_Å3_per_formula_unit": 8.27, "static_permittivity_tensor": [[6.9, 0, 0], [0, 6.9, 0], [0, 0, 9.36]], "electronic_permittivity_tensor": [[2.66, 0, 0], [0, 2.66, 0], [0, 0, 3.0]], "born_charges_e": [{"site": "Nd", "mean": 3.98, "tensor": [[2.98, 0, 0], [0, 4.78, 0], [0, 0, 4.18]]}, {"site": "P", "mean": 3.5, "tensor": [[2.69, 0, 0], [0, 3.64, 0], [0, 0, 4.18]]}, {"site": "O", "mean": -1.87, "tensor": [[-2.6, 0.06, -0.4], [-0.06, -0.92, 0.03], [-0.41, 0.08, -2.09]]}], "infrared_active_frequencies_cm-1": [126, 128, 158, 193, 210, 229, 257, 521, 578, 617, 1003, 1050, 1057], "permittivity_that_each_adds": [0.0, 0.01, 0.94, 0.0, 1.82, 0.39, 1.03, 0.12, 0.0, 0.12, 0.32, 0.02, 0.17], "other_optical_frequencies_cm-1": [27, 111, 114, 140, 195, 211, 241, 244, 268, 370, 415, 466, 504, 541, 564, 631, 979, 993, 1003, 1054, 1105], "highest_polar_longitudinal_frequency_cm-1": 1156}, "measured": ["Measured on NdPO4 (monazite, P21/c): refractive index 1.86 (at 589 nm, greatest principal value, natural mineral).", "Measured on NdPO4 (monazite, P21/c): refractive index 1.795 (at 589 nm, middle principal value, natural mineral).", "Measured on NdPO4 (P21/c): static permittivity 10.3 (ceramic, microwave frequency)."], "structure": {"cell": {"a": 7.13, "c": 6.357}, "sites": [["Nd", "3c", 0.5, 0, 0], ["P", "3d", 0.5, 0, 0.5], ["O", "12k", 0.137, 0.4464, 0.3152]], "relaxed_in": "r²SCAN", "starting_structure": "a calculated one from the Materials Project"}, "ground_state": {"method": "r²SCAN", "program": "our DFT code", "energy_above_hull_meV_per_atom": 35, "magnetic_order_without_4f_moments": "none"}, "notes_on_the_results": {"notes": ["Of the 4.95 that the ions add to the mean permittivity, 1.82 comes from the vibration at 210 cm⁻¹ (kinetic energy 50% O, 38% Nd and 11% P), 1.03 from that at 257 cm⁻¹ (74% O, 15% Nd and 10% P) and 0.94 from that at 158 cm⁻¹ (53% O, 25% Nd and 22% P). The polar vibrations' mean frequency, weighted by what each adds and taken over inverse squares, is 219 cm⁻¹.", "The lowest optical vibration's kinetic energy is 40% Nd, 39% O and 21% P, and the highest one's 59% O and 41% P.", "The remaining notes are on the crystal's structure and ground state.", "The crystal lies 35 meV per atom above another structure of this formula, a measured one (COD 9001650) in space group P2_1/c."]}, "run_times": {"this_property": ["Our DFT code, r²SCAN DFPT Γ-point phonons, permittivity and Born charges with their ground state (18 atoms, 4×4×4 k-mesh): 3.4 min on 16 vCPUs (AMD EPYC)."]}}